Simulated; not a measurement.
{"formula": "Rb2KBiBr6", "space_group": "P2_1/c", "property": "orbital make-up of the electronic states", "method": {"name": "r²SCAN+rVV10, with Löwdin's projections of the states", "program": "our DFT code", "known_error": "In our tests on 61 crystals, our DFT code and VASP agreed within 0.05 eV on a centre and 1 point on a share nine times in ten, but another choice of orbitals often changes a share by 10 to 60% of itself, and typically moves a centre by 0.1 eV, or by 0.3 for an early metal's d and 0.7 for a metal's p."}, "notes": ["Our DFT code projects the states on free atoms' orbitals, made orthogonal by Löwdin's method, and our own script averages over energy, so counts and shares are approximate.", "A shell's centre is the mean energy of the middle 80% of its filled states, over all its element's atoms, and its marks are the means around their 10% and 90% points. Its count includes its share of the bonds, so a formally empty shell has one too.", "Energies are from the valence-band top, and states are counted down to −17 eV. A shell may have gaps between its marks, so its centre is a mean and needn't be a level. Weight in a distant band can pull a mark far out, and the centre too.", "The shares of the highest filled and the lowest empty state are means over any states that are degenerate with them. Those within 0.3 eV can differ, since a flatter band nearby can outweigh that state.", "The rest of the states lies in shells that aren't named, such as most elements' outer s, or in no orbital, as between the atoms. Most metals' empty p shells aren't projected on, so their neighbours' counts and shares take in part of that weight.", "These states are calculated without spin–orbit coupling, which would split Bi 6p, Br 4p and Rb 4p.", "The remaining notes are on the crystal's structure and ground state.", "Without spin–orbit coupling, the gap in r²SCAN+rVV10 of a compound of Pb, Bi or Po can be far wider than the real one, as it is in PbTe and Bi₂Te₃.", "With spin–orbit coupling a gap in r²SCAN+rVV10 is usually too narrow, so it needn't be nearer the real one than the gap without."], "values": {"filled_shells": {"Rb 4p": {"electrons_per_atom": 6.0, "centre_eV": -9.11, "lower_mark_eV": -9.2, "upper_mark_eV": -9.0}, "K 3p": {"electrons_per_atom": 6.0, "centre_eV": -11.9, "lower_mark_eV": -12.1, "upper_mark_eV": -11.9}, "Bi 6s": {"electrons_per_atom": 2.0, "centre_eV": -9.05, "lower_mark_eV": -12.4, "upper_mark_eV": -2.4}, "Bi 6p": {"electrons_per_atom": 2.0, "centre_eV": null, "lower_mark_eV": null, "upper_mark_eV": -2.7}, "Br 4p": {"electrons_per_atom": 5.6, "centre_eV": -1.05, "lower_mark_eV": -2.5, "upper_mark_eV": -0.4}}, "shares_within_0.3_eV_of_the_valence_band_top_percent": {"Br 4p": 86, "Bi 6s": 13, "the rest": 1}, "shares_within_0.3_eV_of_the_conduction_band_bottom_percent": {"Bi 6p": 59, "Br 4p": 25, "the rest": 16}, "shares_of_the_highest_filled_state_percent": {"Br 4p": 86, "Bi 6s": 13, "the rest": 1}, "shares_of_the_lowest_empty_state_percent": {"Bi 6p": 58, "Br 4p": 20, "the rest": 22}}, "structure": {"cell": {"a": 7.668, "b": 8.534, "c": 13.586, "beta": 123.29}, "sites": [["Rb", "4e", 0.2119, 0.093, 0.751], ["K", "2a", 0, 0, 0], ["Bi", "2d", 0.5, 0, 0.5], ["Br", "4e", 0.1368, 0.1719, 0.4469], ["Br", "4e", 0.2785, 0.7079, 0.4402], ["Br", "4e", 0.383, 0.0364, 0.2624]], "relaxed_in": "r²SCAN+rVV10", "starting_structure": "a calculated one from the Alexandria database"}, "ground_state": {"method": "r²SCAN+rVV10", "program": "our DFT code", "energy_above_hull_meV_per_atom": 13, "magnetic_order": "none"}, "notes_on_the_results": {"notes": ["Part of Bi 6p lies far down, among the s bands, which pull its lower mark down to −12.4 eV, and can pull its centre too, which comes out at −3.60 eV, so neither is given as a value.", "The highest energy at which Rb 4p holds most of the states is −9.00 eV, and the next band begins 6.00 eV above that. The highest energy at which K 3p holds most of the states is −11.85 eV, and the next band begins 2.45 eV above that."]}, "run_times": {"this_property": ["Our DFT code, r²SCAN+rVV10 single point with density of states (20 atoms, 36 k-points, 280-point k-mesh for the density of states): 43 s on 16 vCPUs (AMD EPYC)."]}}